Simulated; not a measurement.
{"formula": "Sc4Sb2N", "space_group": "I4/mmm", "property": "plasma frequency and Fermi velocity", "method": {"name": "r²SCAN", "program": "The DFT code and BoltzTraP2 26.3.1", "known_error": "In our tests on 28 metals, its plasma frequencies missed the measured ones by 13% in the median and were mostly too high, most of all in the magnets Fe and FeSn, at 1.7 and 2.6 times the measured."}, "notes": ["BoltzTraP2 interpolated the bands from 330 irreducible k-points. The sums over the Fermi surface are at 300 K, without spin–orbit coupling. The plasma frequency is Drude's, unscreened. All electrons are taken to have one mean free path λ, which isn't calculated. Correlations that make electrons heavier are left out.", "These are the figures of the magnetic order that is given, and can change much with that order."], "caution": "The crystal's structure or ground state is in some doubt; see the notes after the results.", "structure": {"cell": {"a": 4.334, "c": 14.985}, "sites": [["Sc", "4c", 0, 0.5, 0], ["Sc", "4e", 0, 0, 0.157], ["Sb", "4e", 0, 0, 0.3546], ["N", "2a", 0, 0, 0]], "relaxed_in": "r²SCAN", "starting_structure": "a calculated one from the Alexandria database"}, "values": {"plasma_frequency_eV": 3.07, "rms_fermi_velocity_1e5_m_per_s": 3.08, "resistivity_times_mean_free_path_1e-16_ohm_m2": 17.6, "lowest_plasma_frequency_eV": 2.52, "highest_plasma_frequency_eV": 3.31, "resistivity_times_mean_free_path_along_best_axis_1e-16_ohm_m2": 15.4, "resistivity_times_mean_free_path_along_worst_axis_1e-16_ohm_m2": 24.7, "spin_polarisation_of_current_percent": 3}, "ground_state": {"method": "r²SCAN", "program": "dft", "energy_above_hull_meV_per_atom": 55, "magnetic_order": "ferromagnetic", "kind_of_order_is_decided_in_this_method": false}, "notes_on_the_results": {"notes": ["The plasma frequency is 3.31 eV in the ab plane and 2.52 along c, with a root mean square of 3.07.", "The resistivity times λ is 15.4 × 10⁻¹⁶ Ω m² in the ab plane and 24.7 along c, with a harmonic mean of 17.6.", "The mean plasma frequency is 2.20 eV for the majority spin and 2.14 eV for the minority spin, which add in squares. In these sums the two spins have 0.24 and 0.52 states per eV and atom, with root-mean-square velocities of 3.92 and 2.59 × 10⁵ m/s. With one relaxation time, the current's spin polarisation is 3%, in favour of the majority spin.", "The remaining notes are on the crystal's structure and ground state.", "The magnetic order is undecided, since the lowest states are too close to rank with confidence. DFT often gives a metal weak moments that the real one lacks, so this one's may not be real."]}, "run_times": {"this_property": ["r²SCAN single point with band energies, 5 runs (7 atoms, 800 k-points, spin-polarised): from 13 s (bands at 60 k-points) to 19 s (bands at 161 k-points) on 16 vCPUs (AMD EPYC), summing to 85 s.", "BoltzTraP2, band interpolation and Boltzmann transport, 3 runs (7 atoms, 12 bands): from 5 s (60 irreducible k-points) to 9 s (330 irreducible k-points) on 4 vCPUs (AMD EPYC), summing to 20 s.", "Together these used 24 vCPU-minutes."]}}